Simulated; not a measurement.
{"formula": "CsAmCl3", "space_group": "P4/mbm", "property": "orbital make-up of the electronic states", "method": {"name": "r²SCAN+rVV10, with Löwdin's projections of the states", "program": "our DFT code", "known_error": "In our tests on 61 crystals, our DFT code and VASP agreed within 0.05 eV on a centre and 1 point on a share nine times in ten, but another choice of orbitals often changes a share by 10 to 60% of itself, and typically moves a centre by 0.1 eV, or by 0.3 for an early metal's d and 0.7 for a metal's p."}, "notes": ["Our DFT code projects the states on free atoms' orbitals, made orthogonal by Löwdin's method, and our own script averages over energy, so counts and shares are approximate.", "A shell's centre is the mean energy of the middle 80% of its filled states, over all its element's atoms, and its marks are the means around their 10% and 90% points. Its count includes its share of the bonds, so a formally empty shell has one too.", "Energies are from the valence-band top, and states are counted down to −12 eV, or −17 for Cs 5p, Am 6d and Cl 3p. A shell may have gaps between its marks, so its centre is a mean and needn't be a level. Weight in a distant band can pull a mark far out, and the centre too.", "In reality the 5f states of Am are much changed by spin–orbit coupling and by correlation, which are left out, so their figures are only a rough guide.", "The shares of the highest filled and the lowest empty state are means over any states that are degenerate with them. Those within 0.3 eV can differ, since a flatter band nearby can outweigh that state.", "The rest of the states lies in shells that aren't named, such as most elements' outer s, or in no orbital, as between the atoms. At the lowest empty state it is so large that the named shells are a poor description. Most metals' empty p shells aren't projected on, so their neighbours' counts and shares take in part of that weight.", "The empty d shell of Cs isn't projected on, so the other atoms' shares take in part of that weight.", "The d shell of Am is wide enough to take in part of the neighbours' states, so its weight in the filled states can be too high.", "These states are calculated without spin–orbit coupling, which would split Cs 5p.", "The remaining notes are on the crystal's structure and ground state.", "Nearly all the compounds of Am from which the hull is built are copies of like elements' compounds, so a missing competing phase is likelier than usual.", "In our tests against measurement, r²SCAN bound trivalent americium too weakly, by about 0.8 eV for each Am atom, and tetravalent by 0.4. So it can make americium divalent where it really isn't.", "r²SCAN puts the filled 5f levels of americium too high and the empty ones too low, so the real gap may be much wider than r²SCAN's, as it was by 1.5 to 2 eV in our tests of three dioxides.", "The ground state's two gaps alone don't show whether spin–orbit coupling has inverted the bands.", "With spin–orbit coupling a gap in r²SCAN+rVV10 is usually too narrow, unless the bands are inverted, so it needn't be nearer the real one than the gap without.", "r²SCAN+rVV10 can choose the wrong magnetic order, or give one to a crystal that really has none."], "structure": {"cell": {"a": 7.732, "c": 5.69}, "sites": [["Cs", "2c", 0, 0.5, 0.5], ["Am", "2a", 0, 0, 0], ["Cl", "2b", 0, 0, 0.5], ["Cl", "4g", 0.1873, 0.6873, 0]], "relaxed_in": "r²SCAN+rVV10", "starting_structure": "a calculated one, made by putting other elements into a structure from the Materials Project or the Crystallography Open Database, with its cell estimated from like compounds, by learned potentials and a fit to DFT's volumes"}, "values": {"filled_shells": {"Cs 5p": {"electrons_per_atom": 6.0, "centre_eV": -10.39, "lower_mark_eV": -10.5, "upper_mark_eV": -10.3}, "Am 6d": {"electrons_per_atom": 1.0, "centre_eV": -5.81, "lower_mark_eV": -7.5, "upper_mark_eV": -5.0}, "Am 5f": {"electrons_per_atom": 7.0, "centre_eV": -0.31, "lower_mark_eV": -0.5, "upper_mark_eV": -0.2}, "Cl 3p": {"electrons_per_atom": 5.5, "centre_eV": -5.43, "lower_mark_eV": -6.2, "upper_mark_eV": -4.9}}, "shares_within_0.3_eV_of_the_valence_band_top_percent": {"Am 5f": 95, "Cl 3p": 3, "Am 6d": 1, "the rest": 1}, "shares_within_0.3_eV_of_the_conduction_band_bottom_percent": {"Am 6d": 61, "Cl 3p": 2, "Am 5f": 1, "the rest": 37}, "shares_of_the_highest_filled_state_percent": {"Am 5f": 93, "Cl 3p": 7}, "shares_of_the_lowest_empty_state_percent": {"the rest": 99}, "other_spins_edge_below_the_valence_band_top_eV": 4.74, "other_spins_edge_above_the_conduction_band_bottom_eV": 0.28, "top_and_bottom_have_opposite_spins": false}, "ground_state": {"method": "r²SCAN+rVV10", "program": "our DFT code", "energy_above_hull_meV_per_atom": 24, "magnetic_order": "ferromagnetic"}, "notes_on_the_results": {"notes": ["The highest energy at which Cs 5p holds most of the states is −10.31 eV, and the next band begins 3.25 eV above that."]}, "run_times": {"this_property": ["Our DFT code, r²SCAN+rVV10 single point with density of states (10 atoms, 80 k-points, 490-point k-mesh for the density of states, spin-polarised): 40 s on 16 vCPUs (Intel Xeon)."]}}